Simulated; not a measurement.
{"formula": "La3SbO3", "space_group": "C2/m", "property": "point defect", "of": {"defect": "Sb on O's site", "site": ["O", "4i", 0.064, 0, 0.2024]}, "method": {"name": "r²SCAN supercell at one k-point, searched from several starting structures in PBEsol, corrected for its size, and set against HSE06's band edges", "program": "VASP 6.6.1, with our DFT code for the band edges and the permittivity, and pydefect 0.10.1 for the correction"}, "notes": ["Only the nearest neighbours are listed, so longer bonds may be left out."], "caution": "Some of these results are doubtful; see the notes after them.", "structure": {"cell": {"a": 13.893, "b": 4.123, "c": 12.379, "beta": 118.66}, "sites": [["La", "4i", 0.1192, 0, 0.4442], ["La", "4i", 0.1279, 0, 0.8989], ["La", "4i", 0.3462, 0, 0.7933], ["Sb", "4i", 0.377, 0, 0.317], ["O", "4i", 0.064, 0, 0.2024], ["O", "4i", 0.3104, 0, 0.589], ["O", "4i", 0.3392, 0, 0.9883]], "relaxed_in": "r²SCAN", "starting_structure": "a measured one from the Crystallography Open Database"}, "values": {"host_band_gap_eV": 1.3, "stable_charges": [0, -1], "further_charges_may_be_stable": true, "transition_levels": [{"charges": "0/-1", "above_valence_band_eV": 0.01, "below_conduction_band_eV": 1.29, "kind": "shallow acceptor"}], "formation_energy_with_fermi_level_at_valence_band_top_eV": {"0": 2.31, "-1": 2.32}, "formation_energy_with_fermi_level_in_mid_gap_eV": 1.67, "growth_for_these_energies": {"favours_the_defect": "most", "chemical_potentials_from_elements_at_0_K_eV": {"Sb": -1.33, "O": -5.03}, "in_equilibrium_with": ["solid La₇Sb₄O₄ (structure by analogy)", "solid La₂SbO₂ from our own calculations"]}, "opposite_growth": {"chemical_potentials_from_elements_at_0_K_eV": {"Sb": -2.6, "O": -5.74}, "in_equilibrium_with": ["solid La₂O₃ from the Materials Project", "solid La₇Sb₄O₄ (structure by analogy)"], "adds_to_formation_energy_eV": 0.56}}, "ground_state": {"method": "r²SCAN", "program": "our DFT code", "energy_above_hull_meV_per_atom": 0, "magnetic_order": "none"}, "notes_on_the_results": {"notes": ["Charges from +1 to −1 were calculated, in a supercell of 70 atoms whose images lie 12.4 Å apart. There, at one mean-value k-point, away from Γ, VASP relaxed ten defect structures with PBEsol, and then, with r²SCAN, the best at each charge that the defect held. A relaxation stops, often at its first step in the second functional, once it is predicted to gain under 4 meV more in the first or 8 meV in the second, and that gain is counted. One that runs out of steps may have up to 50 meV left. The size correction (after Kumagai and Oba) uses a static permittivity of 23 to 31 by axis. Of three sites it is on the one that is lowest at a charge of −1, by 0.22 and 1.69 eV in PBEsol. Its other charges were started only there, and on another site its levels may differ.", "Aligned by the mean electrostatic potential, HSE06's valence-band top lies 0.09 eV below r²SCAN's, and its conduction-band bottom 0.21 eV above r²SCAN's, whose gap is 0.99 eV with the supercell's settings. These values leave out spin–orbit coupling, which narrows the ground state's gap by 0.03 eV. Unless it is said below, a deep level stays put while those edges move, so its depth changes by that edge's shift.", "The level (0/−1) is shallow: no deeper state of its hole was found by a search that began in PBEsol, and a hydrogen-like model with a calculated band mass of 0.39 free-electron masses binds it by under 0.01 eV.", "At a charge of −1, it has 4 La at 2.90 to 3.09 Å and 5 O at 3.28 to 3.46 Å, where O had 4 La at 2.34 to 2.71 Å and 2 O at 3.62 Å (of which 1 La is now 4.17 Å away), and lies 1.4 Å off the site.", "Much of the conduction-band bottom lies on La, whose 4f levels r²SCAN misplaces, so the defect's levels are less sure than usual.", "A separate search, for the crystal's doping limits, found this defect lower, with a formation energy at the valence-band top of 3.09 eV at a charge of −2, though perhaps on another site. So a stable charge or a level may be missing or wrong here.", "O₂ is taken as no richer than at 1000 K and 1 bar, and all else is at 0 K. The supercell's shape and volume were held, and the strain around this Sb reaches its images, so the formation energies may be too high or too low.", "The remaining notes are on the crystal's structure and ground state.", "At its size, the gap in r²SCAN is typically 20 to 40% too narrow, by our tests, and can be under half the real one."], "on_the_method": {"known_error": "This sort of defect wasn't checked systematically, but donors' levels deeper than 0.1 eV were 0.4 eV from measured ones on average, and anion vacancies' 0.6 eV; formation energies were 0.5 eV off for Schottky and Frenkel pairs, nearly all in halides, and a like calculation of neutral oxygen vacancies was 0.8 eV off."}}, "run_times": {"this_property": ["Our DFT code, HSE06 single point with band energies (14 atoms, 54 k-points, bands at 4 k-points): 6.5 min on 16 vCPUs (AMD EPYC).", "Our DFT code, r²SCAN single point with band energies (14 atoms, 100 k-points, bands at 4 k-points): 23 s on 4 vCPUs (AMD EPYC).", "Our DFT code, r²SCAN DFPT Γ-point phonons, permittivity and Born charges with their ground state (14 atoms, 80 k-points, 405-point k-mesh for the density and further k-points of its own for the field's response): 3.0 min on 16 vCPUs (AMD EPYC).", "pydefect, finite-size charge corrections, 9 runs: 2 to 3 s each on 4 vCPUs (AMD EPYC), summing to 19 s.", "Its runs, timed or not, include those on the perfect crystal, and any on an element, but not those behind its hull of competing phases."]}}